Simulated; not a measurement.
{"formula": "ScGa7N8", "space_group": "Cm", "property": "point defect", "of": {"defect": "Eu on Sc's site"}, "method": {"name": "r²SCAN supercell at one k-point, searched from several starting structures in PBEsol, relaxed in VASP, given its energies by single points in our DFT code, corrected for its size, and set against HSE06's band edges, with VASP's changes of energy in a larger supercell of 128 atoms", "program": "VASP 6.6.1 for the supercells' structures, with our DFT code for their energies, our DFT code for the band edges and the permittivity, and pydefect 0.10.1 for the correction", "known_error": "Levels of a 4f shell weren't checked against measurement, but in r²SCAN Eu's lay 1.1 and 2.9 eV nearer the valence band, in two crystals, than an empirical model of spectra puts them; formation energies were 0.5 eV off for Schottky and Frenkel pairs, nearly all in halides, and a like calculation of neutral oxygen vacancies was 0.8 eV off; those tests had no larger supercell. All those tests but the oxygen vacancies' had VASP's energies for the supercells, and not our DFT code's. The cells weren't relaxed again in our DFT code, which would usually change the energies only slightly. A capture's relaxation and emission peak are more sensitive to that."}, "notes": ["Charges from +2 to −2 were calculated, in a supercell of 64 atoms whose images lie 10.0 Å apart. There, at one mean-value k-point, away from Γ, VASP relaxed 23 defect structures with PBEsol, and then, with r²SCAN, the best at each charge that the defect held. A relaxation stops, often at its first step in the second functional, once it is predicted to gain under 4 meV more in the first or 8 meV in the second, and that gain is counted. One that runs out of steps may have up to 50 meV left. The size correction (after Kumagai and Oba) uses a static permittivity of 10.1 to 11.2 by axis.", "Where Eu has a partly filled d or f shell, its levels are less sure, since r²SCAN misplaces such a shell. Spin–orbit coupling is left out, though it is strong in the f shell of Eu.", "The remaining notes are on the crystal's structure and ground state.", "The gap in r²SCAN is typically 20 to 30% too narrow, by our tests."], "caution": "Some of these results are doubtful; see the notes after them.", "structure": {"cell": {"a": 10.434, "b": 6.445, "c": 7.64, "beta": 133}, "sites": [["Sc", "2a", 0, 0, 0], ["Ga", "2a", 0.0884, 0, 0.6671], ["Ga", "2a", 0.504, 0, 0.0043], ["Ga", "2a", 0.5812, 0, 0.6645], ["Ga", "4b", 0.2518, 0.2526, 0.5012], ["Ga", "4b", 0.338, 0.248, 0.1709], ["N", "2a", 0.1984, 0, 0.9997], ["N", "2a", 0.2771, 0, 0.6679], ["N", "2a", 0.6937, 0, 0.0023], ["N", "2a", 0.7623, 0, 0.6538], ["N", "4b", 0.027, 0.2599, 0.1763], ["N", "4b", 0.4406, 0.2518, 0.5021]], "relaxed_in": "r²SCAN", "starting_structure": "an ordered model of a disordered alloy, made by putting other elements into a structure from the Materials Project or the Crystallography Open Database and relaxing it with the learned potential PET-OMat"}, "values": {"host_band_gap_eV": 3.38, "stable_charges": [1, 0, -1], "transition_levels": [{"charges": "+1/0", "above_valence_band_eV": 0.41, "below_conduction_band_eV": 2.98}, {"charges": "0/-1", "above_valence_band_eV": 3.01, "below_conduction_band_eV": 0.37}], "formation_energy_with_fermi_level_at_valence_band_top_eV": {"+1": 0.78, "0": 1.18, "-1": 4.19}, "formation_energy_with_fermi_level_in_mid_gap_eV": 1.18, "growth_for_these_energies": {"favours_the_defect": "most", "chemical_potentials_from_elements_at_0_K_eV": {"Eu": -1.47, "Sc": -3.33}, "in_equilibrium_with": ["the phases into which the crystal would decompose, in its place", "N₂ gas at 1000 K and 1 bar", "solid GaN from the Materials Project", "solid EuGaN (structure by analogy)"]}, "unpaired_electrons": {"+1": 5, "0": 6, "-1": 7}, "capture_of_a_carrier": {"charge_before": 1, "captures": "electron", "zero_phonon_line_eV": 2.98, "relaxation_energy_eV": 0.26, "mean_phonon_energy_meV": 75, "huang_rhys_factor": null, "classical_barrier_to_nonradiative_capture_eV": null, "emission_peak_if_radiative_eV": 2.72, "emission_width_at_300_K_eV": 0.34}}, "ground_state": {"method": "r²SCAN", "program": "our DFT code", "energy_above_hull_meV_per_atom": 71, "magnetic_order": "none"}, "notes_on_the_results": {"notes": ["Aligned by the mean electrostatic potential, HSE06's valence-band top lies 0.53 eV below r²SCAN's, and its conduction-band bottom 0.28 eV above r²SCAN's, whose gap is 2.56 eV with the supercell's settings. Unless it is said below, a deep level stays put while those edges move, so its depth changes by that edge's shift.", "The formation energies and levels are from single points in our DFT code with r²SCAN, at the same k-point, on the structures that VASP relaxed: the perfect cell's and the defect's at charges of +2, +1, 0, −1 and −2. The elements' energies are our DFT code's too, as the chemical potentials are. The structures, the spins, the orbitals that decide which states count, the changes in the larger supercell and the relaxation that follows a capture are VASP's. So are r²SCAN's own gap and band edges above.", "With r²SCAN, VASP also relaxed the states that are stable or nearly so in a larger supercell, of 128 atoms whose images lie 12.3 Å apart, and corrected them likewise. That changed their energies by −0.03 eV at +1, −0.17 eV at 0 and −0.02 eV at −1. The results include those changes, while the structures, the relaxation that follows a capture and any other state's energy are the first cell's. Counting from the valence-band top, the first cell alone gave (+1/0) at 0.54 eV; (0/−1) at 2.86 eV. A still larger cell might move (+1/0), (0/−1) and the formation energy by up to as much again, either way.", "At a charge of 0, with six unpaired electrons and 97% of the atoms' spin on one Eu, it has 4 N at 2.19 to 2.25 Å, where Sc had 4 N at 2.04 to 2.07 Å. At a charge of −1, with seven unpaired electrons and 96% of the atoms' spin on one Eu, it has 4 N at 2.26 Å, where Sc had 4 N at 2.04 to 2.07 Å. At a charge of +1, with five unpaired electrons and 87% of the atoms' spin on one Eu, it has 4 N at 2.18 to 2.25 Å, where Sc had 4 N at 2.04 to 2.07 Å.", "These energies put the crystal 71 meV per atom above its competing phases of other formulas, so it is taken as level with them, which narrows the chemical potentials' range or fixes them.", "At a charge of +1 the defect can capture an electron from the conduction-band bottom, which frees 2.98 eV. The atoms then move, by 2.4 amu^½ Å in mass-weighted distance, and give 0.26 eV to phonons, so the emission peaks at 2.72 eV. Of that relaxation, 0.15 eV is the correction for the cell's size, mostly for the ions' polarisation beyond it. The motion and its forces are only those within the cell. By the forces that set off that motion, the phonons' mean energy is 75 meV. That makes the band 0.33 eV wide at half its height in the cold, and 0.34 eV at 300 K. The classical barrier to capture and the Huang–Rhys factor are too sensitive to the small forces that were left on the initial structure to be given. Any error in HSE06's gap passes into these energies. Stiff modes rule the phonons' mean energy, and far softer ones the atoms' motion, so a Huang–Rhys factor made from that energy couldn't be trusted. This isn't the light of a transition within Eu's own d or f shells, which wasn't calculated. In our tests in GaN, this method's emission peaks were 0.15 to 0.9 eV too low.", "These numbers aren't settled, and are only for information. With the Fermi level at the valence-band top, the formation energy came out at 1.26 eV at a charge of +2.", "With the Fermi level at the valence-band top, the formation energy is 9.12 eV at a charge of −2. By these runs that charge is never stable, and in a larger cell the defect may not keep it.", "N₂ is taken as no richer than at 1000 K and 1 bar, and all else is at 0 K. No growth is in equilibrium with so unstable a crystal. Its own atoms' chemical potentials are on average 0.07 eV higher than those that are used, and one element's may be several times that, which would shift the formation energies, but not the levels.", "The level (+1/0) lies inside r²SCAN's own valence band, and would leave the gap if it moved with that edge to HSE06's. Each charge's spin was set by Hund's rule. An electron that might trap itself beside it wasn't sought. Only the nearest neighbours are listed, so longer bonds may be left out. HSE06 often makes so wide a gap too narrow, by a few tenths of an eV or, in the widest, by over 2 eV, so levels may lie further from one edge or both than is given, and one just inside the true gap may be missed. The edges' error also passes into the formation energies of charged states, and of those with a shallow or localised carrier."]}, "run_times": {"this_property": ["Our DFT code, r²SCAN single point, 7 runs: from 11 s (16 atoms, 45 k-points) to 87 s (64 atoms, 1 k-point, spin-polarised) on 4 vCPUs (Intel Xeon), summing to 7.5 min.", "Our DFT code, HSE06 single point with band energies (16 atoms, 45 k-points, bands at 5 k-points): 92 s on 16 vCPUs (AMD EPYC).", "Our DFT code, r²SCAN single point with band energies (16 atoms, 100 k-points, bands at 4 k-points): 21 s on 4 vCPUs (AMD EPYC).", "Our DFT code, r²SCAN DFPT Γ-point phonons, permittivity and Born charges with their ground state (16 atoms, 96 k-points, further k-points of its own for the field's response): 2.6 min on 4 vCPUs (AMD EPYC 9R45).", "pydefect, finite-size charge corrections, 29 runs: 1 to 4 s each on 4 vCPUs, summing to 67 s.", "Its runs, timed or not, include those on the perfect crystal, and any on an element, but not those behind its hull of competing phases."]}}